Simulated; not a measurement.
{"formula": "Sr2CoAuN", "space_group": "P4/mmm", "property": "magnetocrystalline anisotropy and orbital moments", "method": {"name": "r²SCAN with spin–orbit coupling, in the projected form, by second variation, summed by tetrahedra", "program": "dft", "known_error": "On 20 ferromagnetic metals in our tests, given their measured structures and orders, it had the measured easy direction for 16 and the anisotropy constant within a factor of two for 10, but another order can reverse its sign. r²SCAN has no unique form for spins that can tilt. On 60 random magnets with small cells, in the DFT code but with smearing, older PAW data and coarser k-meshes, the spin–orbit part in its multicollinear form, which we trust less, differed from the projected form's by a median of 21%, and had the other sign for 6. In the projected form, second variation came within 10% of self-consistent runs for 56 of the 58 of those that had both."}, "notes": ["With so heavy an element, second variation can be a third off a self-consistent result.", "The anisotropy is for 0 K, and includes the dipolar energy. We haven't tested the orbital moments against measurements.", "The remaining notes are on the crystal's structure and ground state.", "r²SCAN can give a metal moments that are too large, or that the real one lacks, and can choose the wrong order."], "values": {"anisotropy_constant_MJ_per_m3": 1.58, "anisotropy_energy_meV_per_magnetic_atom": 1.0, "easy_axis": "c", "direction_is_clear_of_the_k_point_error": true, "orbital_moments_μB": {"spins along c": {"Co": 0.042}, "spins along a": {"Co": 0.061}}}, "structure": {"cell": {"a": 5.404, "c": 3.571}, "sites": [["Sr", "2e", 0, 0.5, 0.5], ["Co", "1a", 0, 0, 0], ["Au", "1c", 0.5, 0.5, 0], ["N", "1b", 0, 0, 0.5]], "relaxed_in": "r²SCAN", "starting_structure": "a calculated one from the Open Quantum Materials Database"}, "ground_state": {"method": "r²SCAN", "program": "dft", "energy_above_hull_meV_per_atom": 35, "magnetic_order": "antiferromagnetic"}, "notes_on_the_results": {"notes": ["In the calculated order, spins are opposed in all of the Co–Co pairs at 3.57 Å. The real crystal's pattern can be another.", "Spin–orbit coupling is added to the collinear state by second variation. In r²SCAN the spin moments within atomic spheres are Co ±1.31 μB.", "The easy axis is c. Spins at right angles to it, along a, cost 1.03 meV per magnetic atom more, so K = 1.58 MJ/m³, to within about 0.07 from the k-points and how they are summed.", "In meV per magnetic atom, the energy along a less that along c is made of +0.95 from spin–orbit coupling in second variation with smearing, +0.09 from removing the smearing and −0.01 from the dipolar fields between the atoms (without a sample's shape). Half the change in each element's spin–orbit energy is Sr −0.09, Co −0.35, Au +1.53, N −0.01. That splits what two elements cause together equally between them, and would add up to the first part if second order were exact.", "Orbital moments are means over a site's atoms, projected on orthogonalised (Löwdin) atomic orbitals, in second variation, and positive where parallel to the atom's spin.", "The dipolar part is summed over the spin density of the run without spin–orbit coupling. It leaves out each atom's field on itself, taking an atom to be all the points that lie nearest to it.", "In its projected form, r²SCAN sees the spin density only along the direction that is being tested, so a tilt of the spins away from that direction has no exchange field.", "The finest k-mesh has 5,832 points. The directions' energies are summed on it by tetrahedra, which have no smearing but converge more slowly with the k-mesh. The density, the spin and orbital moments and the elements' shares have a Gaussian smearing of 0.1 eV. The PAW data and the cutoff, of 561 eV, are the defaults of the DFT code."]}, "run_times": {"this_property": ["r²SCAN single point (10 atoms, 216 k-points, spin-polarised): 32 s on 4 vCPUs (Intel Xeon).", "NumPy and SciPy, dipolar sum over the spin density: 4 s on 4 vCPUs (Intel Xeon).", "r²SCAN single point with force-theorem magnetic anisotropy, continued from the converged state, 2 runs (10 atoms, 216 k-points, spin-polarised): 3.4 min (1,728-point k-mesh for the non-self-consistent bands) and 7.1 min (5,832-point k-mesh for the non-self-consistent bands) on 4 vCPUs (Intel Xeon).", "Together these used 44 vCPU-minutes."]}}